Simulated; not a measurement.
{"formula": "Sc8C3O3N", "space_group": "R-3m", "property": "optical response and colour of a metal", "method": {"name": "r²SCAN", "program": "dft", "known_error": "In our tests on 21 metals, its reflectance near 633 nm missed the measured one by 4 percentage points in the median, but by 19 to 28 in copper, TiN and AuAl₂, and in an earlier test by 38 in VN."}, "notes": ["The spectrum is that of independent particles, without local fields or spin–orbit coupling. The free electrons' damping isn't calculated, but taken as 0.1 eV. The transitions between bands are smeared by 0.1 eV, and their lifetimes, which would smooth peaks and dips, are left out.", "A reflectance is a flat surface's at normal incidence, and the colour is that of its mirror reflection in daylight. They and ε are means over polarisations. The film is free-standing and has that mean ε, and the sunlight is AM1.5G. The sphere is far smaller than the wavelength, and a value for a range is a mean over photon energy. The dip is the lowest clear local minimum from 390 to 750 nm, and its place is only rough.", "The lowest plasmon is taken as the first energy at which ε₁ rises through zero with an ε₂ under 2, or under 5 if that zero is sharp. The strongest peak of energy loss can lie far higher. Over 8 eV ε₁ often grazes zero, so the plasmon can be many eV wide, and another zero could have counted. Its energy hasn't been tested against measurement."], "structure": {"cell": {"a": 6.473, "c": 15.752}, "sites": [["Sc", "6c", 0, 0, 0.2467], ["Sc", "18h", 0.1645, 0.8355, 0.579], ["C", "9d", 0.5, 0, 0.5], ["O", "9e", 0.5, 0, 0], ["N", "3b", 0, 0, 0.5]], "relaxed_in": "r²SCAN", "starting_structure": "a calculated one from the Alexandria database"}, "values": {"unscreened_plasma_energy_of_free_electrons_eV": 2.76, "least_unscreened_plasma_energy_over_polarisations_eV": 2.59, "polarisation_of_plasmon_and_onset": "none, as they are those of the mean ε", "lowest_plasmon_eV": 11.6, "interband_onset_eV": null, "reflectance_percent": {"450 nm": 34, "550 nm": 31, "633 nm": 28, "650 nm": 27}, "permittivity_at_633_nm": {"ε1": 6.9, "ε2": 5.7}, "dip_in_reflectance": {"wavelength_nm": 670, "reflectance_percent": 26}, "interband_ε2": {"0.5 eV": 13, "0.75 eV": 3.7, "1 eV": 5.8, "1.25 eV": 6.1, "1.5 eV": 8.1, "2 eV": 6.0, "3 eV": 6.7, "5 eV": 6.9}, "colour_CIELAB": {"L*": 63, "a*": -1, "b*": -3, "C*": 3}, "sunlight_absorbed_by_an_opaque_piece_percent": 67, "daylight_through_a_10_nm_film_percent": 49, "width_of_hyperbolic_range_eV": 0.0, "absorption_of_a_small_sphere_in_water_um2_per_um3": {"400 to 700 nm": 15, "700 to 1350 nm": 7.8}, "mean_interband_ε2_from_800_to_2500_nm": 6.4}, "ground_state": {"method": "r²SCAN", "program": "dft", "energy_above_hull_meV_per_atom": 17, "magnetic_order": "none"}, "notes_on_the_results": {"notes": ["The free electrons' plasma energy is 2.76 eV (2.8 across c and 2.6 along c). The mean ε₁ first rises through zero at 0.84 eV, but with an ε₂ of 4.3 that is too damped to count as a plasmon. With such a loss a zero counts only if its width is under a fifth of its energy, and this one's width is 0.17 eV, which depends on the assumed damping. The lowest zero that is sharp, or has little loss, is the plasmon at 11.60 eV.", "Up to 8 eV, the mean ε₂ of the transitions between bands has local peaks of 8.1 at 1.5 eV, 8.4 at 2.7 eV and 8.8 at 6.0 eV. It is already over 1 at 0.3 eV, the lowest energy that is looked at, so no onset is given. A clear window, in which it stays under 1 just above the plasmon, is looked for only where the plasmon lies under 5 eV.", "At 633 nm, depending on the polarisation, it reflects 30% across c and 24% along c, a contrast of 6 points.", "Between 0.5 and 5 eV, a small sphere of it in water absorbs with its most prominent peak at 0.80 eV, where its cross-section for each volume is 16 μm² per μm³ and ε is −3.0 + 4.9i for the polarisation that absorbs most. By 5 eV that cross-section has risen further, to 32. The sphere's plasmon needs ε₁ near −3.5 and a small ε₂.", "From 6.56 eV to 6.76 eV, ε₁ is negative for one polarisation and positive for another, and that is the widest of several such stretches. But to count as hyperbolic it has to be larger in size than ε₂ in both, and no such range is 0.05 eV wide. Within that stretch it comes nearest at 6.63 eV, where ε is −0.20 + 6.5i across c and 0.18 + 5.9i along c."]}, "run_times": {"this_property": ["r²SCAN single point with independent-particle optics (15 atoms, 7×7×7 k-mesh, 165 bands, k·p interpolation between the k-points): 91 s on 4 vCPUs (AMD EPYC)."]}}